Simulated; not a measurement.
{"formula": "Sr2CuAu2", "space_group": "C2/m", "property": "Bader charges", "method": {"name": "r²SCAN, with Bader's analysis of the density", "program": "our DFT code", "known_error": "In our tests on over 100 crystals, our DFT code's and VASP's mean charges of an element differed by 0.01 e in the median, and by about 0.3 e at most, in perchlorates, where our DFT code's match a calculation with all the electrons."}, "notes": ["Sites are numbered by element in the order of the structure's list, and are given only where an element's atoms differ by 0.05 e or more.", "A Bader charge is not an oxidation state: in a salt it's usually smaller, and in an alloy it also counts how the atoms share the space.", "Our own script averages the atoms' charges, and gives any maximum of the density on a bond between two like atoms of a non-metal or metalloid to those atoms.", "Electrons between the atoms, as in an electride, count as an atom's unless the density has a maximum there.", "The values leave out spin–orbit coupling."], "structure": {"cell": {"a": 11.415, "b": 4.412, "c": 11.69, "beta": 117.4}, "sites": [["Sr", "4i", 0.088, 0, 0.3927], ["Sr", "4i", 0.3098, 0, 0.8575], ["Cu", "4i", 0.4132, 0, 0.1797], ["Au", "4i", 0.0538, 0, 0.9131], ["Au", "4i", 0.3709, 0, 0.3801]], "relaxed_in": "r²SCAN", "starting_structure": "a calculated one from the Alexandria database"}, "values": {"mean_charges_e": {"Sr": 1.38, "Cu": -0.33, "Au": -1.22}, "charges_of_unlike_sites_e": {"Sr1": 1.35, "Sr2": 1.41, "Au1": -1.06, "Au2": -1.37}, "mean_basin_volumes_Å3": {"Sr": 20.4, "Cu": 20.9, "Au": 34.5}}, "ground_state": {"method": "r²SCAN", "program": "our DFT code", "energy_above_hull_meV_per_atom": 52, "magnetic_order": "none"}, "run_times": {"this_property": ["Our DFT code, r²SCAN single point with Bader charges (10 atoms, 400 k-points): 23 s on 16 vCPUs (AMD EPYC)."]}}